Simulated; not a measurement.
{"formula": "TlAg2TcCl8", "space_group": "P-1", "property": "orbital make-up of the electronic states", "method": {"name": "r²SCAN+rVV10, with Löwdin's projections of the states", "program": "our DFT code", "known_error": "In our tests on 61 crystals, our DFT code and VASP agreed within 0.05 eV on a centre and 1 point on a share nine times in ten, but another choice of orbitals often changes a share by 10 to 60% of itself, and typically moves a centre by 0.1 eV, or by 0.3 for an early metal's d and 0.7 for a metal's p."}, "notes": ["Our DFT code projects the states on free atoms' orbitals, made orthogonal by Löwdin's method, and our own script averages over energy, so counts and shares are approximate.", "A shell's centre is the mean energy of the middle 80% of its filled states, over all its element's atoms, and its marks are the means around their 10% and 90% points. Its count includes its share of the bonds, so a formally empty shell has one too.", "Energies are from the valence-band top, and states are counted down to −12 eV, or −17 for Tl 6s, Tl 6p and Cl 3p. A shell may have gaps between its marks, so its centre is a mean and needn't be a level. Weight in a distant band can pull a mark far out, and the centre too.", "The shares of the highest filled and the lowest empty state are means over any states that are degenerate with them. Those within 0.3 eV can differ, since a flatter band nearby can outweigh that state.", "The rest of the states lies in shells that aren't named, such as most elements' outer s, or in no orbital, as between the atoms. Most metals' empty p shells aren't projected on, so their neighbours' counts and shares take in part of that weight.", "These states are calculated without spin–orbit coupling, which would split Tl 6p.", "The remaining notes are on the crystal's structure and ground state.", "Without a U, the gap in r²SCAN+rVV10 of a compound with moments on an open d shell can be several times too narrow.", "r²SCAN+rVV10 can choose the wrong magnetic order, or give one to a crystal that really has none."], "caution": "The crystal's structure or ground state is in some doubt; see the notes after the results.", "structure": {"cell": {"a": 6.454, "b": 6.109, "c": 8.106, "alpha": 67.64, "beta": 88.03, "gamma": 78.59}, "sites": [["Tl", "1a", 0, 0, 0], ["Ag", "2i", 0.4747, 0.2418, 0.2171], ["Tc", "1b", 0, 0, 0.5], ["Cl", "2i", 0.0485, 0.2893, 0.2149], ["Cl", "2i", 0.1331, 0.2176, 0.642], ["Cl", "2i", 0.3442, 0.7845, 0.4977], ["Cl", "2i", 0.4026, 0.734, 0.0868]], "relaxed_in": "r²SCAN+rVV10", "starting_structure": "a calculated one from the Alexandria database"}, "values": {"filled_shells": {"Tl 6s": {"electrons_per_atom": 1.6, "centre_eV": -4.72, "lower_mark_eV": -7.4, "upper_mark_eV": -0.5}, "Tl 6p": {"electrons_per_atom": 1.1, "centre_eV": null, "lower_mark_eV": null, "upper_mark_eV": -2.1}, "Ag 4d": {"electrons_per_atom": 9.9, "centre_eV": -2.31, "lower_mark_eV": -3.9, "upper_mark_eV": -1.1}, "Tc 4d": {"electrons_per_atom": 5.2, "centre_eV": -3.8, "lower_mark_eV": -5.6, "upper_mark_eV": -1.1}, "Cl 3p": {"electrons_per_atom": 5.4, "centre_eV": -3.36, "lower_mark_eV": -5.3, "upper_mark_eV": -1.3}}, "shares_within_0.3_eV_of_the_valence_band_top_percent": {"Cl 3p": 52, "Tl 6s": 29, "Ag 4d": 10, "Tc 4d": 6, "the rest": 2}, "shares_within_0.3_eV_of_the_conduction_band_bottom_percent": {"Cl 3p": 53, "Tl 6s": 33, "Tc 4d": 6, "Ag 4d": 5, "the rest": 3}, "shares_of_the_highest_filled_state_percent": {"Cl 3p": 57, "Tl 6s": 30, "Ag 4d": 11, "Tc 4d": 1, "the rest": 1}, "shares_of_the_lowest_empty_state_percent": {"Cl 3p": 53, "Tl 6s": 38, "Ag 4d": 3, "Tc 4d": 2, "the rest": 3}}, "ground_state": {"method": "r²SCAN+rVV10", "program": "our DFT code", "energy_above_hull_meV_per_atom": 60, "magnetic_order": "antiferromagnetic"}, "notes_on_the_results": {"notes": ["Part of Tl 6p lies far down, among the s bands, which pull its lower mark down to −15.9 eV, and can pull its centre too, which comes out at −7.34 eV, so neither is given as a value.", "The remaining notes are on the crystal's structure and ground state.", "The crystal's relaxation moved far from the starting structure."]}, "run_times": {"this_property": ["Our DFT code, r²SCAN+rVV10 single point with density of states (24 atoms, 4×4×4 k-mesh, 384-point k-mesh for the density of states, spin-polarised): 5.8 min on 16 vCPUs (Intel Xeon)."]}}